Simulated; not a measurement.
{"formula": "C3H10N2O5", "space_group": "Pna2_1", "property": "band gap", "method": {"name": "HSE06, without phonons or spin–orbit coupling, but for the values that name the coupling", "program": "dft", "known_error": "In our tests on crystals of molecules or rare-gas atoms, HSE06's gap was 2 to 4.6 eV narrower than our G₀W₀'s and 3.8 narrower than one measured band gap, though 0.3 above one edge of absorption."}, "notes": ["HSE06's band edges were sought on its k-mesh, at points where the ground state's bands lie at or near their edges, and where its own levels pointed to a narrower gap. So a place that symmetry doesn't fix is usually taken from those bands, and is only rough.", "Coordinates of k are in the reciprocal axes of the conventional cell."], "values": {"band_gap_eV": 5.82, "gap_type": "indirect, but nearly direct", "valence_top_at": "near k = (0.22, 0, 0)", "conduction_bottom_at": "Γ", "least_direct_gap_eV": 5.83, "least_direct_gap_at": "Γ", "band_gap_with_spin_orbit_eV": 5.82}, "structure": {"cell": {"a": 8, "b": 7.337, "c": 10.67}, "sites": [["C", "4a", 0.0089, 0.0511, 0], ["C", "4a", 0.136, 0.1603, 0.079], ["C", "4a", 0.2064, 0.5405, 0.5854], ["H", "4a", 0.0489, 0.6204, 0.9461], ["H", "4a", 0.0371, 0.6078, 0.2093], ["H", "4a", 0.0494, 0.0986, 0.2451], ["H", "4a", 0.1441, 0.809, 0.8903], ["H", "4a", 0.1619, 0.5984, 0.3364], ["H", "4a", 0.1667, 0.285, 0.0284], ["H", "4a", 0.1733, 0.6078, 0.8193], ["H", "4a", 0.1879, 0.7679, 0.2326], ["H", "4a", 0.2407, 0.1406, 0.4618], ["H", "4a", 0.2449, 0.5598, 0.1933], ["O", "4a", 0.0292, 0.0489, 0.8833], ["O", "4a", 0.0763, 0.209, 0.198], ["O", "4a", 0.0987, 0.0382, 0.5605], ["O", "4a", 0.1211, 0.5215, 0.4877], ["O", "4a", 0.1771, 0.4617, 0.6881], ["N", "4a", 0.1566, 0.6718, 0.905], ["N", "4a", 0.1569, 0.6327, 0.2421]], "relaxed_in": "r²SCAN+rVV10", "starting_structure": "a measured one from the Crystallography Open Database"}, "ground_state": {"method": "r²SCAN+rVV10", "program": "dft", "energy_above_hull_meV_per_atom": 71, "band_gap_eV": 4.5, "magnetic_order": "none"}, "notes_on_the_results": {"notes": ["At their nearest, the two edges' k-points lie 0.17 Å⁻¹ apart.", "Spin–orbit coupling doesn't change the gap in r²SCAN on this structure, and so is taken not to change HSE06's.", "The remaining notes are on the crystal's structure and ground state.", "Its volume ends 6% smaller than in the measured structure from which it began. The calculation leaves out thermal and zero-point expansion."]}, "run_times": {"this_property": ["HSE06 single point with band energies (80 atoms, 8 k-points, bands at 5 k-points): 86 s on 16 vCPUs (Intel Xeon).", "r²SCAN single point, 2 runs (80 atoms): 16 s (72 k-points) and 18 s (3×3×3 k-mesh) on 16 vCPUs.", "r²SCAN single point with band energies, 3 runs (80 atoms, 3×3×3 k-mesh): from 12 s (bands at 10 k-points) to 56 s (bands at 55 k-points) on 16 vCPUs, summing to 88 s.", "r²SCAN+SOC single point with band energies (80 atoms, 3×3×3 k-mesh, with a search for the band edges over many further k-points): 3.9 min on 16 vCPUs (AMD EPYC).", "Together these used 2.0 vCPU-hours.", "Of these, the runs added for a study of the band edges with spin–orbit coupling (methods run: r²SCAN, r²SCAN+SOC) used 94 vCPU-minutes.", "A calculation may also rest on runs that weren't added for it."]}}